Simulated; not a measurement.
{"film": "amorphous In–Al–Zn oxide (In:Al:Zn = 3:1:2)", "defect": "one H in an oxygen vacancy", "series": "Single H atoms in oxygen vacancies in amorphous In–Al–Zn oxide (In:Al:Zn = 3:1:2), from site to site", "method": "Plane-wave PAW DFT in our DFT code, at the one k-point (¼, ¼, ¼) and at the film's own fixed lattice. r²SCAN found the structures, with the middle of a smooth cutoff at 330 eV in the searches and then at 540 eV. HSE06, DD-PBE0 and HISS are single points at those structures, at 510 eV. DD-PBE0 has 1/ε∞ = 0.274 of exact exchange, by the film's calculated ε∞, and HISS is a double range-separated hybrid. An even number of electrons was relaxed without spin, and then tested for a lower magnetic state in r²SCAN, but in the hybrids only at saddles with a narrow gap. \"HSE06, relaxed\" is no single point, but has each structure converged again in HSE06. At each charge DFT relaxed starting structures about the site, and for a full shell that stayed there a learned potential proposed more. The lowest form at the site was taken, which needn't be the lowest in the cell. Where hops were searched, it then settled, step by step, into any lower minimum that it reaches with its electrons kept, either over less than 0.2 eV or, if that minimum is no hop away, by a way no higher than its lowest hop. Values are for the settled form unless they say otherwise. Only forms with the H on metal were searched, and a hydroxyl beside trapped electrons may lie lower, as one did by 1.1 eV in r²SCAN in a cell of amorphous SnO₂. Further electrons count as the defect's if a metal within 4.2 Å of the H has a good share of them, so their trap may be a new bond beside it. Some starts at −1 moved metals, an O or the H by 1 to 3 Å to make room for one, and how fast such a form arises is unknown. The learned potential followed up only the first round of those starts, and only where that gave a new or lower form. A formation energy has the Fermi level at the conduction edge, counts O from ½O₂ and H from ½H₂ at rest, and has Kumagai and Oba's correction for a charge's images. A level (q/q′) is the Fermi level at which those charges tie. Levels are counted from the same method's conduction edge in the perfect cell, with its atoms at rest, so a negative one is in the gap and a positive one in the band. That edge is at Γ, from a 2×2×2 mesh. Electrons that spread over more than a quarter of the atoms are the band's, and give no value. Atoms' shares and charges, lengths and harmonic wavenumbers are r²SCAN's. A free energy adds the ideal gas and three modes for each atom that comes or goes, and no other change in the film's vibrations or edges. To see whether the glass itself had relaxed, each full shell's form was undone, with any missing O put back in the best of up to 25 holes. A form one hop away wasn't, and may include such a gain. It's the end of one of the lowest few hops, and others may end lower. A metal counts as bonded to O and to H within 2.65 and 2.45 Å for In, 2.35 and 2.2 Å for Al and 2.5 and 2.25 Å for Zn. A bond to O is broken or made if it passes that by 0.15 Å on both sides. Coordinates are in Å from the O, the vacant site, the H or the middle of two H.", "film's_making": "The film is modelled by 6 cubic and periodic cells of 154 atoms, with no surface and no hydrogen of their own. They're fully oxidised (In at +3, Al at +3, Zn at +2), so no cation dopes them, and they have no carriers. A learned potential cooled each from a melt, at 30 K/ps from 1,900 to 700 K, at no pressure. Its cations began mixed at random, and cells so small can't show whether they would separate. r²SCAN relaxed the cells to zero pressure, though a cube keeps a shear stress, mostly of 1 to 2 GPa, and aged them: it put a vacancy (neutral, and +2) or a proton at each O, or a hydride beside each metal atom, relaxed, undid that and relaxed again, and kept forms that were over 0.04 eV lower with no O–O or metal–metal bond. A wider search can still find lower ones. A sputtered or ALD film isn't made so, and its structure may differ.", "known_errors": "A random sample of defects was repeated, across some tens of amorphous oxides of In or Sn with various other cations. At the same structures, 34 r²SCAN levels differed in VASP by 0.03 eV, and 70 formation energies by 0.05 (root mean squares; 2 and 4% of the gap). From each method's conduction edge, 136 levels lay on average 0.53 eV higher in r²SCAN than in the RPA with G₀W₀'s edge, and 0.38 higher in HSE06 (20 and 14% of G₀W₀'s gap). DD-PBE0's and HISS's differed from the RPA's by 2 and 4% of it (root mean squares), though their gaps are 19 and 23% wider. None of those was a one-electron level, or that of a hydroxyl's own search. The following tests are of the same methods in amorphous In–Ga–Zn oxides, and not in this film. At 34 sites r²SCAN's search was repeated with twice the effort and another seed. Of their 60 forms, 49 kept their energy within 0.05 eV. Seven came out lower, by up to 0.4 eV (about 30% of r²SCAN's gap), and four higher, by up to 0.75. Forms in five compositions were relaxed again in cells eight times as large, in r²SCAN at the lower cutoff and with no new search. Some bare vacancies then gave their electrons to the band, and fell by 0.4 to 1.5 eV (30% of r²SCAN's gap or more), so the small cell can hold forms that a film wouldn't. They were all three neutral ones whose filled level lay within 0.3 eV of the conduction edge, three of 13 from there to 0.7, and seven of nine at +1 within 0.6, but none of 13 deeper forms. With electrons kept at the defect, 39 levels moved by 0.05 eV (root mean square; 4% of that gap), and 81 formation energies by 0.06, but 20 others, in which more than five atoms move over 0.5 Å, by 0.18 (15%). Those tests were made before starts that rearrange the film were added at −1. With about twice the starts, that form's energy then stayed within 0.05 eV at 11 of 16 sites, fell at two, by up to 0.7 eV (about half of r²SCAN's gap), and rose at three, by up to 0.5. In cells eight times as large, 20 forms with two electrons trapped beside one H were relaxed again too. Five of the nine whose filled level lay over r²SCAN's conduction edge or within 0.3 eV of it gave them to the band, but none of 11 deeper ones. With their electrons kept, their levels moved by 0.05 eV (root mean square; 3% of r²SCAN's gap).", "lab_check": "Nothing that this method gives for defects in this film has been checked against measurements. Against six measured amorphous oxides with Sn or Mg, HSE06's gaps were on average 31% too narrow, and HISS's and DD-PBE0's 12 and 15% off (root mean squares). What follows is of the same method in oxides of In, Ga and Zn alone. We found no measured thermodynamic level or formation energy of this defect in an amorphous film, so those and their trends with composition are unchecked. In crystalline ZnO, r²SCAN makes H on an O site a shallow donor, as is observed. Five of hydrogen's harmonic wavenumbers in crystalline ZnO and In₂O₃ were 5.3% from measured ones in r²SCAN (root mean square, with the stretches' anharmonicity taken out), which just misses our bar of 5%. This defect's two were 8% low and 5% high. HSE06's gap of amorphous InGaZnO₄ is 21% under measured ones, and DD-PBE0's and HISS's are 8 to 9% over.", "cell": {"atoms": "In33 Al11 Zn22 O88", "side_Å": 12.54, "film's_density_g/cm³": 5.88}, "site": "cell 2, site 83 (In2Zn), an O that was chosen at random, apart from its cell's others", "that_O_in_the_perfect_film": {"its_metals_(and_how_many_O_each_has)": "Zn at 1.91 Å (4 O), In at 2.04 Å (5 O), In at 2.09 Å (6 O)", "Bader_charge_e": -1.26, "electron's_potential_energy_over_the_mean_at_O_eV": 0.24, "atoms_within_3.5_Å_xyz": "O 0.00 0.00 0.00; Zn 0.97 1.58 0.49; In 0.29 -1.42 -1.44; In -1.99 -0.12 0.61; O -1.68 -2.15 -0.88; O -1.72 1.29 2.08; O 0.45 2.12 -2.09; O -2.67 1.57 -0.72; O 1.41 1.56 2.46; Zn -1.21 2.78 -1.36; O 2.23 -1.05 -2.27; O 2.87 1.73 -0.17; O -0.21 3.36 0.36; O 1.00 -2.20 2.46; O -2.03 -1.70 2.24; O 1.08 -3.25 -0.62"}, "cell's_gap_eV": {"r²SCAN": 1.33, "HSE06": 2.41, "DD-PBE0": 3.34, "HISS": 3.33, "HSE06, relaxed": 2.46}, "calculated_static_permittivity_in_the_correction": 13.8, "charges": [{"charge": "+1", "starting_structures": "28", "hydrogen_is": "H on metal", "hydrogen": [{"nearest_O_Å": 2.68, "its_metals": "In at 1.87 Å (4 O), Zn at 1.89 Å (4 O)", "Bader_charge_e": -0.45}], "from_the_chosen_site_Å": 0.33, "film's_change": {"furthest_move": "O by 0.68 Å", "move_over_0.5_Å": "1 O"}, "atoms_within_3.5_Å_xyz": "H 0.00 0.00 0.00; In 0.04 -1.34 -1.30; Zn 0.59 1.67 0.65; In -2.40 -0.17 0.71; O -1.49 1.27 1.83; O 0.15 2.00 -1.87; O -1.98 -1.89 -0.67; O 2.52 1.74 0.00; O 1.97 -1.09 -2.13; O 1.18 1.60 2.58; O 0.75 -3.17 -0.44; In 3.20 -0.15 -0.74; O -2.96 1.53 -0.59; O 2.98 -1.35 0.91; O 0.67 -2.13 2.60; Zn -1.53 2.81 -1.28", "H's_wavenumbers_cm⁻¹": [1363, 717, 570], "formation_energy_eV": {"r²SCAN": 3.14, "HSE06": 3.17, "DD-PBE0": 3.59, "HISS": 3.85, "HSE06, relaxed": 3.2}, "of_which_the_images'_correction_in_r²SCAN_eV": 0.12, "a_lower_form_one_hop_away": {"hop": "from H on metal to a hydroxyl", "barrier_in_r²SCAN_eV": 0.79, "formation_energy_eV": {"r²SCAN": 1.96, "HSE06": 1.85, "DD-PBE0": 2.27, "HISS": 2.46, "HSE06, relaxed": 1.88}, "notes": ["This site's list of hops leaves it out, as its search keeps only one for each place and each highest saddle.", "As an exception, this one was undone too, in r²SCAN at the lower cutoff, which showed a gain of the film's own of 0.12 eV."]}, "to_add_for_a_free_energy_eV": {"for its H, against 0.05 bar of H₂": {"100 °C": 0.28, "250 °C": 0.39}, "note": "Those two gases can't be in equilibrium together. In H₂, water sets a far lower potential for O, which wasn't calculated."}}, {"charge": "0", "starting_structures": "7, of which 5 gave electrons to the conduction band", "hydrogen_is": "H on metal", "hydrogen": [{"nearest_O_Å": 2.666, "its_metals": "Zn at 1.70 Å (3 O), In at 2.05 Å (5 O), In at 2.40 Å (4 O)", "Bader_charge_e": -0.47}], "trapped_electrons": {"of_the_highest_filled_level": "In with 4 O has 18% (and gains 0.34 e), In with 4 O has 17% (and gains 0.31 e)", "closest_of_those_metals": "In–In at 3.22 Å, against 4.43 in the perfect film"}, "from_the_chosen_site_Å": 0.42, "film's_change": {"furthest_move": "In by 1.22 Å", "move_over_0.5_Å": "4 In, 5 O and 2 Zn", "bonds_broken": "6 In–O and 5 Zn–O", "bonds_made": "4 In–O and 3 Zn–O"}, "trapped_electrons'_Kohn–Sham_level_eV": {"r²SCAN": -0.03, "HSE06": -0.49, "DD-PBE0": -1.32, "HISS": -1.01, "HSE06, relaxed": -0.53}, "formation_energy_eV": {"r²SCAN": 4.43, "HSE06": 4.22, "DD-PBE0": 4.25, "HISS": 4.48, "HSE06, relaxed": 4.22}}, {"charge": "−1", "starting_structures": "66, of which 46 gave electrons to the conduction band, 4 trapped their charge elsewhere in the film and 1 went to another place or bonding", "hydrogen_is": "H on metal", "hydrogen": [{"nearest_O_Å": 2.78, "its_metals": "Zn at 1.69 Å (3 O), In at 1.97 Å (5 O)", "Bader_charge_e": -0.47}], "trapped_electrons": {"of_the_highest_filled_level": "In with 4 O has 19% (and gains 0.61 e), In with 4 O has 18% (and gains 0.53 e)", "closest_of_those_metals": "In–In at 2.82 Å, against 4.43 in the perfect film"}, "from_the_chosen_site_Å": 0.53, "film's_change": {"furthest_move": "In by 1.49 Å", "move_over_0.5_Å": "4 In, 6 O and 1 Zn", "bonds_broken": "5 In–O and 5 Zn–O", "bonds_made": "3 In–O and 3 Zn–O"}, "atoms_within_3.5_Å_xyz": "H 0.00 0.00 0.00; Zn 0.99 1.37 -0.06; In -1.96 0.05 0.17; In 0.19 -1.25 -2.29; O -1.77 -1.75 -1.23; O -1.69 1.60 1.54; O 1.37 1.73 1.78; O 0.38 2.30 -1.62; O 0.80 -2.82 -0.92; O 0.89 -2.08 2.13; O -2.04 -1.49 1.85; Zn -0.35 1.39 2.84; O 3.19 -1.05 0.28; O -2.74 1.73 -1.10", "H's_wavenumbers_cm⁻¹": [1368, 893, 655], "trapped_electrons'_Kohn–Sham_level_eV": {"r²SCAN": -0.07, "HSE06": -0.59, "DD-PBE0": -1.41, "HISS": -1.08, "HSE06, relaxed": -0.65}, "formation_energy_eV": {"r²SCAN": 4.68, "HSE06": 4.25, "DD-PBE0": 3.89, "HISS": 4.19, "HSE06, relaxed": 4.22}, "of_which_the_images'_correction_in_r²SCAN_eV": 0.08, "to_add_for_a_free_energy_eV": {"note": "Those two gases can't be in equilibrium together. In H₂, water sets a far lower potential for O, which wasn't calculated."}}], "level_(+1/−1)_from_the_conduction_edge_eV": {"r²SCAN": 0.77, "HSE06": 0.54, "DD-PBE0": 0.15, "HISS": 0.17, "HSE06, relaxed": 0.51}, "that_level_with_the_lower_forms_one_hop_away_eV": {"r²SCAN": 1.36, "HSE06": 1.2, "DD-PBE0": 0.81, "HISS": 0.87, "HSE06, relaxed": 1.17}, "stable_charge_at_the_conduction_edge,_before_any_hop": {"r²SCAN": "+1", "HSE06": "+1", "DD-PBE0": "+1", "HISS": "+1", "HSE06, relaxed": "+1"}, "those_methods_agree_on_it": true, "notes": ["At charge 0, in r²SCAN, HSE06 and relaxed HSE06, the highest filled level lies over the conduction edge or within 0.6 eV of it, so in a larger cell the band may take its electrons.", "At charge −1, in r²SCAN, the highest filled level lies over the conduction edge or within 0.3 eV of it, so in a larger cell the band may take its electrons.", "At charge −1, a start whose charge was trapped further off, and so doesn't count as this defect's, lay 0.2 eV lower in the search."], "note_on_the_runs": "A run of rough relaxations has up to four, with the time of all and the steps of the longest.", "run_times": ["rough r²SCAN relaxations of a search, in our DFT code, 50 runs (154 atoms): 57 to 2,332 s each on 4 vCPUs (AMD EPYC, AMD EPYC 9755, Intel Xeon).", "relaxations with a learned potential, and not DFT, 2 runs (154 atoms): 6 to 9 s each on one shared H100.", "r²SCAN relaxation and single point, in our DFT code, 5 runs (154 atoms): 128 to 564 s each on 8 vCPUs (AMD EPYC, AMD EPYC 9755, Intel Xeon).", "single points in HSE06, DD-PBE0, HISS, with the search for lower states, in our DFT code, 5 runs (154 atoms): 35 to 208 s each on one H100.", "HSE06 relaxation and single point, in our DFT code, 5 runs (154 atoms): 20 to 64 s each on one H100.", "r²SCAN force constants by finite differences, in our DFT code, 3 runs (154 atoms): 154 to 189 s each on 8 vCPUs (AMD EPYC 9755, Intel Xeon).", "the molecule O₂ in each method, in our DFT code (2 atoms): 195 s on 8 vCPUs (AMD EPYC).", "the molecule H₂ in each method, in our DFT code (2 atoms): 158 s on 8 vCPUs (AMD EPYC).", "r²SCAN saddle search and single point, in our DFT code (154 atoms): 162 s on 8 vCPUs (AMD EPYC).", "single points in r²SCAN, HSE06, DD-PBE0, HISS, with the search for lower states, in our DFT code (154 atoms): 103 s on one H100.", "single points in HSE06, with the search for lower states, in our DFT code (154 atoms): 33 s on one H100."]}